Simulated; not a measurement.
{"material": "amorphous Si₀.₇La₀.₃O₁.₈₅ on GaN", "family": "amorphous insulators on GaN and silicon carbide", "design": {"channel": "GaN", "host": "Si", "guest": "La", "share": 0.3, "nitrogen": 0}, "what": "one periodic stack of amorphous Si₀.₇La₀.₃O₁.₈₅ and GaN(0001), with two interfaces", "formula": "Ga120La12H18N120O83Si28", "method": "Quenched from the melt with the learned potential PET-MAD, and partly relaxed in r²SCAN with the channel's inner planes held. The barriers use this stack's line-up, HSE06 edges for the channel, and dielectric-dependent PBE0 edges for the vibrating glass. The channel is two mirrored halves, whose backs are capped with hydrogen and face each other across a gap.", "check_against_measurements": {"summary": "Barriers for holes were compared with 18 photoemission values from three groups, mostly of simple oxides on GaN. A change of insulator within one group's values was 0.63 eV off, against 1.03 eV for predicting no change, but among the metal oxides alone it was hardly better than predicting no change. Barriers for electrons failed the same check (1.6 eV off, no better than no change), and oxynitrides, the interface's own dipole and the other properties are unchecked.", "properties": {"barrier for holes": {"bar": "missed, with an error in a change of 0.63 eV, where 0.5 was allowed and predicting no change gives 1.03", "least_change_taken_as_resolved": "0.65 eV"}}, "failed": {"barrier for electrons": "an error in a change of 1.63 eV, against a bar of 0.50 and 1.60 for predicting no change"}}, "known_limit": "Against 12 measured cases on GaN and SiC, ten of this method's conduction edges were within about 0.8 eV, as often high as low. MgO's was about 3 eV too low, and that of an oxide of Al and Ti 1.5 eV too high. So a change in the barrier for electrons between insulators was no better than predicting none.", "caveats": ["By our own rule, a cell is partly crystallised if its cations' strongest Bragg peak is over half a perfect crystal's. Glassy ones have 0.15 to 0.4 of it, and some lie between.", "The hybrid's gaps of these glasses can miss those of real films by about 2 eV either way. Silica's is 9.9 eV against a measured 8.9 (Afanas'ev and Stesmans, 2000), and MgO's barriers on GaN are 2.3 eV for holes and 0.1 for electrons, against a measured 1.2 and 2.8 (Supardan and colleagues, 2019)."], "against_photoemission": "This very pair wasn't compared. In the check's SiO₂ on GaN, the barrier for holes is within 0.1 eV of the median of 2 series of measurements (whose values span 1.2 eV). This design may miss by another amount.", "quench_ps": 13.8, "partly_crystallised": false, "strongest_bragg_peak_of_the_cations": 0.186, "barriers_ev": {"electrons": 3.979, "holes": 0.771}, "r2scan_gap_at_one_k_point_ev": 0.772, "largest_force_left_ev_angstrom": 0.156, "structure_from_learned_potential": {"lattice_angstrom": [[9.567, 5.524, 0.0], [-9.567, 5.524, 0.0], [0.0, 0.0, 48.408]], "sites_fractional": [["Ga", 0.0015, 0.5029, 0.5837], ["Ga", 0.1756, 0.8339, 0.5809], ["Ga", 0.0013, 0.9998, 0.5735], ["Ga", 0.1725, 0.3421, 0.5809], ["Ga", 0.3353, 0.6655, 0.5751], ["Ga", 0.336, 0.1658, 0.5793], ["Ga", 0.504, 0.5071, 0.5759], ["Ga", 0.6649, 0.8296, 0.5794], ["Ga", 0.5007, 0.9974, 0.5779], ["Ga", 0.6697, 0.3359, 0.5737], ["Ga", 0.8374, 0.6763, 0.5807], ["Ga", 0.8424, 0.1655, 0.5807], ["N", 0.1651, 0.6646, 0.5663], ["N", 0.3354, 0.0002, 0.5655], ["N", 0.1687, 0.1712, 0.5675], ["N", 0.3326, 0.4986, 0.5634], ["N", 0.5023, 0.8325, 0.5644], ["N", 0.502, 0.3355, 0.5662], ["N", 0.675, 0.6717, 0.5647], ["N", 0.8343, 0.9978, 0.565], ["N", 0.6723, 0.1677, 0.5679], ["N", 0.8354, 0.506, 0.5676], ["N", 0.0106, 0.8363, 0.5666], ["N", 0.0023, 0.3372, 0.568], ["Ga", 0.1655, 0.6661, 0.5261], ["Ga", 0.3326, 0.9989, 0.5257], ["Ga", 0.168, 0.1692, 0.5258], ["Ga", 0.3324, 0.4995, 0.5244], ["Ga", 0.5006, 0.8329, 0.5249], ["Ga", 0.4992, 0.3335, 0.5251], ["Ga", 0.6686, 0.6684, 0.5253], ["Ga", 0.8321, 0.9994, 0.5251], ["Ga", 0.6676, 0.1653, 0.5257], ["Ga", 0.836, 0.5029, 0.5261], ["Ga", 0.0018, 0.8324, 0.5256], ["Ga", 0.001, 0.3348, 0.5272], ["N", 0.0, 0.5, 0.5127], ["N", 0.1667, 0.8333, 0.5127], ["N", 0.0, 0.0, 0.5127], ["N", 0.1667, 0.3333, 0.5127], ["N", 0.3333, 0.6667, 0.5127], ["N", 0.3333, 0.1667, 0.5127], ["N", 0.5, 0.5, 0.5127], ["N", 0.6667, 0.8333, 0.5127], ["N", 0.5, 0.0, 0.5127], ["N", 0.6667, 0.3333, 0.5127], ["N", 0.8333, 0.6667, 0.5127], ["N", 0.8333, 0.1667, 0.5127], ["Ga", 0.0, 0.5, 0.4723], ["Ga", 0.1667, 0.8333, 0.4723], ["Ga", 0.0, 0.0, 0.4723], ["Ga", 0.1667, 0.3333, 0.4723], ["Ga", 0.3333, 0.6667, 0.4723], ["Ga", 0.3333, 0.1667, 0.4723], ["Ga", 0.5, 0.5, 0.4723], ["Ga", 0.6667, 0.8333, 0.4723], ["Ga", 0.5, 0.0, 0.4723], ["Ga", 0.6667, 0.3333, 0.4723], ["Ga", 0.8333, 0.6667, 0.4723], ["Ga", 0.8333, 0.1667, 0.4723], ["N", 0.1667, 0.6667, 0.4591], ["N", 0.3333, 1.0, 0.4591], ["N", 0.1667, 0.1667, 0.4591], ["N", 0.3333, 0.5, 0.4591], ["N", 0.5, 0.8333, 0.4591], ["N", 0.5, 0.3333, 0.4591], ["N", 0.6667, 0.6667, 0.4591], ["N", 0.8333, 1.0, 0.4591], ["N", 0.6667, 0.1667, 0.4591], ["N", 0.8333, 0.5, 0.4591], ["N", 0.0, 0.8333, 0.4591], ["N", 1.0, 0.3333, 0.4591], ["Ga", 0.1667, 0.6667, 0.4187], ["Ga", 0.3333, 1.0, 0.4187], ["Ga", 0.1667, 0.1667, 0.4187], ["Ga", 0.3333, 0.5, 0.4187], ["Ga", 0.5, 0.8333, 0.4187], ["Ga", 0.5, 0.3333, 0.4187], ["Ga", 0.6667, 0.6667, 0.4187], ["Ga", 0.8333, 1.0, 0.4187], ["Ga", 0.6667, 0.1667, 0.4187], ["Ga", 0.8333, 0.5, 0.4187], ["Ga", 0.0, 0.8333, 0.4187], ["Ga", 1.0, 0.3333, 0.4187], ["N", 0.0, 0.5, 0.4054], ["N", 0.1667, 0.8333, 0.4054], ["N", 0.0, 0.0, 0.4054], ["N", 0.1667, 0.3333, 0.4054], ["N", 0.3333, 0.6667, 0.4054], ["N", 0.3333, 0.1667, 0.4054], ["N", 0.5, 0.5, 0.4054], ["N", 0.6667, 0.8333, 0.4054], ["N", 0.5, 0.0, 0.4054], ["N", 0.6667, 0.3333, 0.4054], ["N", 0.8333, 0.6667, 0.4054], ["N", 0.8333, 0.1667, 0.4054], ["Ga", 0.0, 0.5, 0.365], ["Ga", 0.1667, 0.8333, 0.365], ["Ga", 0.0, 0.0, 0.365], ["Ga", 0.1667, 0.3333, 0.365], ["Ga", 0.3333, 0.6667, 0.365], ["Ga", 0.3333, 0.1667, 0.365], ["Ga", 0.5, 0.5, 0.365], ["Ga", 0.6667, 0.8333, 0.365], ["Ga", 0.5, 0.0, 0.365], ["Ga", 0.6667, 0.3333, 0.365], ["Ga", 0.8333, 0.6667, 0.365], ["Ga", 0.8333, 0.1667, 0.365], ["N", 0.1667, 0.6667, 0.3518], ["N", 0.3333, 1.0, 0.3518], ["N", 0.1667, 0.1667, 0.3518], ["N", 0.3333, 0.5, 0.3518], ["N", 0.5, 0.8333, 0.3518], ["N", 0.5, 0.3333, 0.3518], ["N", 0.6667, 0.6667, 0.3518], ["N", 0.8333, 1.0, 0.3518], ["N", 0.6667, 0.1667, 0.3518], ["N", 0.8333, 0.5, 0.3518], ["N", 0.0, 0.8333, 0.3518], ["N", 1.0, 0.3333, 0.3518], ["H", 0.3333, 1.0, 0.3307], ["H", 0.1667, 0.1667, 0.3307], ["H", 0.3333, 0.5, 0.3307], ["H", 0.5, 0.8333, 0.3307], ["H", 0.6667, 0.6667, 0.3307], ["H", 0.6667, 0.1667, 0.3307], ["H", 0.8333, 0.5, 0.3307], ["H", 0.0, 0.8333, 0.3307], ["H", 1.0, 0.3333, 0.3307], ["Ga", 0.9968, 0.4988, 0.0076], ["Ga", 0.1704, 0.8346, 0.9974], ["Ga", 0.9976, 0.9955, 0.9998], ["Ga", 0.1644, 0.3299, 0.0003], ["Ga", 0.3209, 0.6529, 0.9979], ["Ga", 0.3294, 0.1671, 0.0004], ["Ga", 0.4988, 0.4985, 0.0012], ["Ga", 0.6597, 0.8277, 0.9986], ["Ga", 0.4998, 0.0005, 0.9989], ["Ga", 0.6575, 0.3285, 0.0003], ["Ga", 0.8326, 0.6697, 0.0014], ["Ga", 0.83, 0.1698, 0.9998], ["N", 0.1637, 0.6661, 0.0137], ["N", 0.3346, 0.0021, 0.0123], ["N", 0.1616, 0.1633, 0.0143], ["N", 0.3305, 0.4947, 0.0134], ["N", 0.491, 0.8271, 0.011], ["N", 0.4958, 0.3318, 0.014], ["N", 0.6641, 0.6668, 0.0146], ["N", 0.8283, 0.9985, 0.011], ["N", 0.6627, 0.165, 0.0143], ["N", 0.8273, 0.4969, 0.0126], ["N", 0.0032, 0.8322, 0.013], ["N", 0.9992, 0.3324, 0.0138], ["Ga", 0.1689, 0.6692, 0.0542], ["Ga", 0.334, 0.0005, 0.053], ["Ga", 0.1663, 0.1661, 0.0539], ["Ga", 0.3331, 0.4995, 0.0536], ["Ga", 0.4989, 0.8326, 0.0525], ["Ga", 0.499, 0.3329, 0.054], ["Ga", 0.666, 0.6671, 0.0541], ["Ga", 0.8326, 0.9993, 0.0527], ["Ga", 0.6657, 0.1659, 0.0539], ["Ga", 0.8306, 0.4995, 0.0544], ["Ga", 0.0017, 0.8339, 0.0533], ["Ga", 0.0002, 0.3313, 0.0546], ["N", 0.0, 0.5, 0.0669], ["N", 0.1667, 0.8333, 0.0669], ["N", 0.0, 0.0, 0.0669], ["N", 0.1667, 0.3333, 0.0669], ["N", 0.3333, 0.6667, 0.0669], ["N", 0.3333, 0.1667, 0.0669], ["N", 0.5, 0.5, 0.0669], ["N", 0.6667, 0.8333, 0.0669], ["N", 0.5, 0.0, 0.0669], ["N", 0.6667, 0.3333, 0.0669], ["N", 0.8333, 0.6667, 0.0669], ["N", 0.8333, 0.1667, 0.0669], ["Ga", 0.0, 0.5, 0.1073], ["Ga", 0.1667, 0.8333, 0.1073], ["Ga", 0.0, 0.0, 0.1073], ["Ga", 0.1667, 0.3333, 0.1073], ["Ga", 0.3333, 0.6667, 0.1073], ["Ga", 0.3333, 0.1667, 0.1073], ["Ga", 0.5, 0.5, 0.1073], ["Ga", 0.6667, 0.8333, 0.1073], ["Ga", 0.5, 0.0, 0.1073], ["Ga", 0.6667, 0.3333, 0.1073], ["Ga", 0.8333, 0.6667, 0.1073], ["Ga", 0.8333, 0.1667, 0.1073], ["N", 0.1667, 0.6667, 0.1205], ["N", 0.3333, 1.0, 0.1205], ["N", 0.1667, 0.1667, 0.1205], ["N", 0.3333, 0.5, 0.1205], ["N", 0.5, 0.8333, 0.1205], ["N", 0.5, 0.3333, 0.1205], ["N", 0.6667, 0.6667, 0.1205], ["N", 0.8333, 1.0, 0.1205], ["N", 0.6667, 0.1667, 0.1205], ["N", 0.8333, 0.5, 0.1205], ["N", 0.0, 0.8333, 0.1205], ["N", 1.0, 0.3333, 0.1205], ["Ga", 0.1667, 0.6667, 0.161], ["Ga", 0.3333, 1.0, 0.161], ["Ga", 0.1667, 0.1667, 0.161], ["Ga", 0.3333, 0.5, 0.161], ["Ga", 0.5, 0.8333, 0.161], ["Ga", 0.5, 0.3333, 0.161], ["Ga", 0.6667, 0.6667, 0.161], ["Ga", 0.8333, 1.0, 0.161], ["Ga", 0.6667, 0.1667, 0.161], ["Ga", 0.8333, 0.5, 0.161], ["Ga", 0.0, 0.8333, 0.161], ["Ga", 1.0, 0.3333, 0.161], ["N", 0.0, 0.5, 0.1742], ["N", 0.1667, 0.8333, 0.1742], ["N", 0.0, 0.0, 0.1742], ["N", 0.1667, 0.3333, 0.1742], ["N", 0.3333, 0.6667, 0.1742], ["N", 0.3333, 0.1667, 0.1742], ["N", 0.5, 0.5, 0.1742], ["N", 0.6667, 0.8333, 0.1742], ["N", 0.5, 0.0, 0.1742], ["N", 0.6667, 0.3333, 0.1742], ["N", 0.8333, 0.6667, 0.1742], ["N", 0.8333, 0.1667, 0.1742], ["Ga", 0.0, 0.5, 0.2146], ["Ga", 0.1667, 0.8333, 0.2146], ["Ga", 0.0, 0.0, 0.2146], ["Ga", 0.1667, 0.3333, 0.2146], ["Ga", 0.3333, 0.6667, 0.2146], ["Ga", 0.3333, 0.1667, 0.2146], ["Ga", 0.5, 0.5, 0.2146], ["Ga", 0.6667, 0.8333, 0.2146], ["Ga", 0.5, 0.0, 0.2146], ["Ga", 0.6667, 0.3333, 0.2146], ["Ga", 0.8333, 0.6667, 0.2146], ["Ga", 0.8333, 0.1667, 0.2146], ["N", 0.1667, 0.6667, 0.2278], ["N", 0.3333, 1.0, 0.2278], ["N", 0.1667, 0.1667, 0.2278], ["N", 0.3333, 0.5, 0.2278], ["N", 0.5, 0.8333, 0.2278], ["N", 0.5, 0.3333, 0.2278], ["N", 0.6667, 0.6667, 0.2278], ["N", 0.8333, 1.0, 0.2278], ["N", 0.6667, 0.1667, 0.2278], ["N", 0.8333, 0.5, 0.2278], ["N", 0.0, 0.8333, 0.2278], ["N", 1.0, 0.3333, 0.2278], ["H", 0.3333, 1.0, 0.2489], ["H", 0.1667, 0.1667, 0.2489], ["H", 0.3333, 0.5, 0.2489], ["H", 0.5, 0.8333, 0.2489], ["H", 0.6667, 0.6667, 0.2489], ["H", 0.6667, 0.1667, 0.2489], ["H", 0.8333, 0.5, 0.2489], ["H", 0.0, 0.8333, 0.2489], ["H", 1.0, 0.3333, 0.2489], ["La", 0.1176, 0.8324, 0.9201], ["La", 0.9844, 0.073, 0.8831], ["O", 0.4244, 0.177, 0.8416], ["O", 0.5034, 0.3854, 0.6404], ["O", 0.395, 0.139, 0.897], ["O", 0.4806, 0.9591, 0.6146], ["O", 0.5971, 0.4567, 0.828], ["O", 0.4665, 0.8611, 0.7514], ["O", 0.5093, 0.9309, 0.8483], ["O", 0.37, 0.3332, 0.8735], ["Si", 0.8814, 0.1341, 0.7998], ["Si", 0.6281, 0.9537, 0.8699], ["O", 0.2889, 0.7952, 0.7093], ["O", 0.9154, 0.1967, 0.9137], ["O", 0.8728, 0.3066, 0.7346], ["O", 0.2239, 0.3997, 0.617], ["O", 0.8587, 0.5276, 0.8285], ["O", 0.2091, 0.8363, 0.9612], ["O", 0.9822, 0.5202, 0.62], ["Si", 0.2968, 0.431, 0.8779], ["O", 0.8559, 0.9367, 0.6516], ["La", 0.2497, 0.2626, 0.7618], ["O", 0.7364, 0.9052, 0.8557], ["O", 0.2099, 0.6845, 0.91], ["O", 0.6842, 0.797, 0.7502], ["O", 0.6989, 0.3907, 0.727], ["Si", 0.8191, 0.3732, 0.7104], ["O", 0.957, 0.1733, 0.7682], ["O", 0.3419, 0.4909, 0.9092], ["Si", 0.7871, 0.7242, 0.7493], ["Si", 0.3312, 0.165, 0.8693], ["O", 0.2076, 0.8139, 0.6188], ["O", 0.503, 0.5772, 0.6092], ["O", 0.4786, 0.4108, 0.744], ["O", 0.6345, 0.7809, 0.9605], ["O", 0.2761, 0.6, 0.9621], ["La", 0.0801, 0.043, 0.6878], ["O", 0.3719, 0.3225, 0.8031], ["O", 0.2895, 0.1593, 0.6672], ["Si", 0.6687, 0.1858, 0.9515], ["O", 0.8163, 0.6858, 0.9644], ["O", 0.538, 0.4408, 0.6915], ["O", 0.9982, 0.1643, 0.7151], ["O", 0.6852, 0.0437, 0.6558], ["Si", 0.4307, 0.8595, 0.6913], ["O", 0.3324, 0.5382, 0.8524], ["O", 0.548, 0.0257, 0.9606], ["Si", 0.1504, 0.159, 0.9515], ["O", 0.7243, 0.6342, 0.7208], ["O", 0.3048, 0.6968, 0.8007], ["O", 0.4114, 0.5469, 0.6587], ["Si", 0.5405, 0.5107, 0.6625], ["O", 0.9547, 0.839, 0.745], ["O", 0.505, 0.0265, 0.6917], ["O", 0.731, 0.0366, 0.7328], ["O", 0.1555, 0.0411, 0.7788], ["Si", 0.1242, 0.9419, 0.7531], ["La", 0.4536, 0.3317, 0.9242], ["La", 0.496, 0.9667, 0.8051], ["O", 0.3069, 0.1902, 0.9628], ["O", 0.5776, 0.8805, 0.8989], ["La", 0.0479, 0.6353, 0.6592], ["O", 0.8627, 0.7521, 0.6151], ["O", 0.0295, 0.0082, 0.9623], ["O", 0.9023, 0.3864, 0.8847], ["Si", 0.6677, 0.656, 0.9525], ["O", 0.9405, 0.5113, 0.6966], ["O", 0.1686, 0.0631, 0.8643], ["Si", 0.7526, 0.5751, 0.8399], ["O", 0.54, 0.8157, 0.7045], ["O", 0.74, 0.1229, 0.872], ["O", 0.874, 0.1348, 0.6164], ["O", 0.1685, 0.1667, 0.9188], ["O", 0.339, 0.1481, 0.6155], ["O", 0.1884, 0.0425, 0.726], ["Si", 0.8385, 0.7777, 0.6471], ["La", 0.1106, 0.4478, 0.925], ["O", 0.6691, 0.6221, 0.9196], ["Si", 0.6031, 0.4687, 0.7226], ["La", 0.7931, 0.4239, 0.7826], ["Si", 0.8093, 0.2324, 0.8977], ["O", 0.9693, 0.7952, 0.6653], ["O", 0.1342, 0.2911, 0.9627], ["Si", 0.6213, 0.1327, 0.67], ["O", 0.8754, 0.9872, 0.8088], ["O", 0.5671, 0.2437, 0.7963], ["La", 0.0359, 0.4526, 0.8451], ["O", 0.7464, 0.2631, 0.6852], ["O", 0.6179, 0.2938, 0.9626], ["Si", 0.2941, 0.7854, 0.743], ["O", 0.6895, 0.6498, 0.6571], ["O", 0.9071, 0.8388, 0.8971], ["O", 0.2443, 0.4554, 0.7816], ["O", 0.6041, 0.8096, 0.8079], ["Si", 0.8143, 0.6709, 0.9011], ["O", 0.9704, 0.2527, 0.8221], ["O", 0.6656, 0.8683, 0.6155], ["Si", 0.7678, 0.9988, 0.6345], ["Si", 0.3548, 0.8247, 0.6277], ["Si", 0.1902, 0.5679, 0.782], ["Si", 0.7471, 0.8549, 0.8244], ["Si", 0.4118, 0.2146, 0.6447], ["O", 0.3372, 0.6716, 0.6161], ["Si", 0.6101, 0.8751, 0.7357], ["O", 0.5327, 0.509, 0.9634], ["O", 0.2178, 0.8621, 0.7567], ["O", 0.7429, 0.5825, 0.8728], ["Si", 0.3648, 0.5377, 0.6266], ["O", 0.7714, 0.7217, 0.8273], ["O", 0.9192, 0.6269, 0.9143], ["La", 0.4206, 0.7876, 0.9332], ["O", 0.1269, 0.3429, 0.8773], ["O", 0.0305, 0.5019, 0.7917], ["O", 0.7662, 0.6154, 0.773], ["O", 0.5394, 0.1796, 0.6491], ["La", 0.4411, 0.5697, 0.8117], ["O", 0.7287, 0.1152, 0.7944], ["O", 0.3607, 0.8008, 0.6606], ["O", 0.2091, 0.6226, 0.7497], ["Si", 0.4866, 0.2932, 0.8172], ["O", 0.6822, 0.2119, 0.9183], ["O", 0.82, 0.2288, 0.9647], ["Si", 0.8919, 0.1671, 0.7373]]}, "structure_after_r2scan": {"lattice_angstrom": [[9.567, 5.524, 0.0], [-9.567, 5.524, 0.0], [0.0, 0.0, 48.408]], "sites_fractional": [["Ga", 0.9989, 0.5002, 0.5845], ["Ga", 0.1726, 0.8309, 0.5818], ["Ga", 0.0, 0.9979, 0.5743], ["Ga", 0.1704, 0.3388, 0.5811], ["Ga", 0.3334, 0.6629, 0.5761], ["Ga", 0.3336, 0.1626, 0.58], ["Ga", 0.5019, 0.5048, 0.5766], ["Ga", 0.6631, 0.8277, 0.5797], ["Ga", 0.4967, 0.9927, 0.5794], ["Ga", 0.6685, 0.3339, 0.5748], ["Ga", 0.8347, 0.6735, 0.5812], ["Ga", 0.8397, 0.1627, 0.5819], ["N", 0.1638, 0.6624, 0.5668], ["N", 0.3332, 0.9972, 0.5659], ["N", 0.1674, 0.1688, 0.5674], ["N", 0.3309, 0.4971, 0.5637], ["N", 0.4997, 0.8299, 0.5648], ["N", 0.5001, 0.333, 0.5668], ["N", 0.6725, 0.6694, 0.565], ["N", 0.8331, 0.9964, 0.5655], ["N", 0.6688, 0.1641, 0.5686], ["N", 0.8338, 0.5041, 0.5678], ["N", 0.0082, 0.8338, 0.5669], ["N", 0.9997, 0.3337, 0.5684], ["Ga", 0.1654, 0.6658, 0.5266], ["Ga", 0.3325, 0.9985, 0.5262], ["Ga", 0.1678, 0.1689, 0.5261], ["Ga", 0.3322, 0.4996, 0.5247], ["Ga", 0.5001, 0.8326, 0.5254], ["Ga", 0.499, 0.3333, 0.5256], ["Ga", 0.6684, 0.6682, 0.5256], ["Ga", 0.832, 0.9994, 0.5255], ["Ga", 0.6671, 0.1647, 0.5263], ["Ga", 0.8356, 0.5026, 0.5265], ["Ga", 0.0017, 0.8322, 0.526], ["Ga", 0.0005, 0.3344, 0.5275], ["N", 0.0, 0.5, 0.5127], ["N", 0.1667, 0.8333, 0.5127], ["N", 0.0, 0.0, 0.5127], ["N", 0.1667, 0.3333, 0.5127], ["N", 0.3333, 0.6667, 0.5127], ["N", 0.3333, 0.1667, 0.5127], ["N", 0.5, 0.5, 0.5127], ["N", 0.6667, 0.8333, 0.5127], ["N", 0.5, 0.0, 0.5127], ["N", 0.6667, 0.3333, 0.5127], ["N", 0.8333, 0.6667, 0.5127], ["N", 0.8333, 0.1667, 0.5127], ["Ga", 0.0, 0.5, 0.4723], ["Ga", 0.1667, 0.8333, 0.4723], ["Ga", 0.0, 0.0, 0.4723], ["Ga", 0.1667, 0.3333, 0.4723], ["Ga", 0.3333, 0.6667, 0.4723], ["Ga", 0.3333, 0.1667, 0.4723], ["Ga", 0.5, 0.5, 0.4723], ["Ga", 0.6667, 0.8333, 0.4723], ["Ga", 0.5, 0.0, 0.4723], ["Ga", 0.6667, 0.3333, 0.4723], ["Ga", 0.8333, 0.6667, 0.4723], ["Ga", 0.8333, 0.1667, 0.4723], ["N", 0.1667, 0.6667, 0.4591], ["N", 0.3333, 1.0, 0.4591], ["N", 0.1667, 0.1667, 0.4591], ["N", 0.3333, 0.5, 0.4591], ["N", 0.5, 0.8333, 0.4591], ["N", 0.5, 0.3333, 0.4591], ["N", 0.6667, 0.6667, 0.4591], ["N", 0.8333, 1.0, 0.4591], ["N", 0.6667, 0.1667, 0.4591], ["N", 0.8333, 0.5, 0.4591], ["N", 0.0, 0.8333, 0.4591], ["N", 1.0, 0.3333, 0.4591], ["Ga", 0.1667, 0.6667, 0.4187], ["Ga", 0.3333, 1.0, 0.4187], ["Ga", 0.1667, 0.1667, 0.4187], ["Ga", 0.3333, 0.5, 0.4187], ["Ga", 0.5, 0.8333, 0.4187], ["Ga", 0.5, 0.3333, 0.4187], ["Ga", 0.6667, 0.6667, 0.4187], ["Ga", 0.8333, 1.0, 0.4187], ["Ga", 0.6667, 0.1667, 0.4187], ["Ga", 0.8333, 0.5, 0.4187], ["Ga", 0.0, 0.8333, 0.4187], ["Ga", 1.0, 0.3333, 0.4187], ["N", 0.0, 0.5, 0.4054], ["N", 0.1667, 0.8333, 0.4054], ["N", 0.0, 0.0, 0.4054], ["N", 0.1667, 0.3333, 0.4054], ["N", 0.3333, 0.6667, 0.4054], ["N", 0.3333, 0.1667, 0.4054], ["N", 0.5, 0.5, 0.4054], ["N", 0.6667, 0.8333, 0.4054], ["N", 0.5, 0.0, 0.4054], ["N", 0.6667, 0.3333, 0.4054], ["N", 0.8333, 0.6667, 0.4054], ["N", 0.8333, 0.1667, 0.4054], ["Ga", 0.0, 0.5, 0.365], ["Ga", 0.1667, 0.8333, 0.365], ["Ga", 0.0, 0.0, 0.365], ["Ga", 0.1667, 0.3333, 0.365], ["Ga", 0.3333, 0.6667, 0.365], ["Ga", 0.3333, 0.1667, 0.365], ["Ga", 0.5, 0.5, 0.365], ["Ga", 0.6667, 0.8333, 0.365], ["Ga", 0.5, 0.0, 0.365], ["Ga", 0.6667, 0.3333, 0.365], ["Ga", 0.8333, 0.6667, 0.365], ["Ga", 0.8333, 0.1667, 0.365], ["N", 0.1667, 0.6667, 0.3518], ["N", 0.3333, 1.0, 0.3518], ["N", 0.1667, 0.1667, 0.3518], ["N", 0.3333, 0.5, 0.3518], ["N", 0.5, 0.8333, 0.3518], ["N", 0.5, 0.3333, 0.3518], ["N", 0.6667, 0.6667, 0.3518], ["N", 0.8333, 1.0, 0.3518], ["N", 0.6667, 0.1667, 0.3518], ["N", 0.8333, 0.5, 0.3518], ["N", 0.0, 0.8333, 0.3518], ["N", 1.0, 0.3333, 0.3518], ["H", 0.3333, 1.0, 0.3307], ["H", 0.1667, 0.1667, 0.3307], ["H", 0.3333, 0.5, 0.3307], ["H", 0.5, 0.8333, 0.3307], ["H", 0.6667, 0.6667, 0.3307], ["H", 0.6667, 0.1667, 0.3307], ["H", 0.8333, 0.5, 0.3307], ["H", 0.0, 0.8333, 0.3307], ["H", 1.0, 0.3333, 0.3307], ["Ga", 0.9996, 0.5009, 0.0062], ["Ga", 0.1735, 0.8388, 0.9959], ["Ga", 0.0006, 0.9991, 0.9997], ["Ga", 0.1676, 0.3331, 0.0002], ["Ga", 0.3253, 0.6573, 0.9976], ["Ga", 0.3315, 0.17, 0.0004], ["Ga", 0.5019, 0.5017, 0.0009], ["Ga", 0.6625, 0.8304, 0.9987], ["Ga", 0.5043, 0.0063, 0.9992], ["Ga", 0.661, 0.3323, 0.0002], ["Ga", 0.8351, 0.6731, 0.0013], ["Ga", 0.8337, 0.1727, 0.0003], ["N", 0.1662, 0.6692, 0.013], ["N", 0.3373, 0.0052, 0.0122], ["N", 0.1644, 0.1666, 0.0145], ["N", 0.3337, 0.4982, 0.0133], ["N", 0.4946, 0.8319, 0.0111], ["N", 0.4987, 0.3347, 0.0139], ["N", 0.6663, 0.6694, 0.0148], ["N", 0.8309, 0.0009, 0.0114], ["N", 0.6666, 0.1696, 0.0146], ["N", 0.8307, 0.5003, 0.0126], ["N", 0.0064, 0.8357, 0.0128], ["N", 0.0028, 0.3357, 0.0141], ["Ga", 0.1689, 0.6696, 0.0535], ["Ga", 0.334, 0.0008, 0.0526], ["Ga", 0.1665, 0.1665, 0.0538], ["Ga", 0.3335, 0.4999, 0.0533], ["Ga", 0.4992, 0.8331, 0.0523], ["Ga", 0.4992, 0.3332, 0.0537], ["Ga", 0.6661, 0.6673, 0.054], ["Ga", 0.8328, 0.9995, 0.0526], ["Ga", 0.6659, 0.1665, 0.0539], ["Ga", 0.8312, 0.4998, 0.0539], ["Ga", 0.0023, 0.8344, 0.0529], ["Ga", 0.0007, 0.3322, 0.0544], ["N", 0.0, 0.5, 0.0669], ["N", 0.1667, 0.8333, 0.0669], ["N", 0.0, 0.0, 0.0669], ["N", 0.1667, 0.3333, 0.0669], ["N", 0.3333, 0.6667, 0.0669], ["N", 0.3333, 0.1667, 0.0669], ["N", 0.5, 0.5, 0.0669], ["N", 0.6667, 0.8333, 0.0669], ["N", 0.5, 0.0, 0.0669], ["N", 0.6667, 0.3333, 0.0669], ["N", 0.8333, 0.6667, 0.0669], ["N", 0.8333, 0.1667, 0.0669], ["Ga", 0.0, 0.5, 0.1073], ["Ga", 0.1667, 0.8333, 0.1073], ["Ga", 0.0, 0.0, 0.1073], ["Ga", 0.1667, 0.3333, 0.1073], ["Ga", 0.3333, 0.6667, 0.1073], ["Ga", 0.3333, 0.1667, 0.1073], ["Ga", 0.5, 0.5, 0.1073], ["Ga", 0.6667, 0.8333, 0.1073], ["Ga", 0.5, 0.0, 0.1073], ["Ga", 0.6667, 0.3333, 0.1073], ["Ga", 0.8333, 0.6667, 0.1073], ["Ga", 0.8333, 0.1667, 0.1073], ["N", 0.1667, 0.6667, 0.1205], ["N", 0.3333, 1.0, 0.1205], ["N", 0.1667, 0.1667, 0.1205], ["N", 0.3333, 0.5, 0.1205], ["N", 0.5, 0.8333, 0.1205], ["N", 0.5, 0.3333, 0.1205], ["N", 0.6667, 0.6667, 0.1205], ["N", 0.8333, 1.0, 0.1205], ["N", 0.6667, 0.1667, 0.1205], ["N", 0.8333, 0.5, 0.1205], ["N", 0.0, 0.8333, 0.1205], ["N", 1.0, 0.3333, 0.1205], ["Ga", 0.1667, 0.6667, 0.161], ["Ga", 0.3333, 1.0, 0.161], ["Ga", 0.1667, 0.1667, 0.161], ["Ga", 0.3333, 0.5, 0.161], ["Ga", 0.5, 0.8333, 0.161], ["Ga", 0.5, 0.3333, 0.161], ["Ga", 0.6667, 0.6667, 0.161], ["Ga", 0.8333, 1.0, 0.161], ["Ga", 0.6667, 0.1667, 0.161], ["Ga", 0.8333, 0.5, 0.161], ["Ga", 0.0, 0.8333, 0.161], ["Ga", 1.0, 0.3333, 0.161], ["N", 0.0, 0.5, 0.1742], ["N", 0.1667, 0.8333, 0.1742], ["N", 0.0, 0.0, 0.1742], ["N", 0.1667, 0.3333, 0.1742], ["N", 0.3333, 0.6667, 0.1742], ["N", 0.3333, 0.1667, 0.1742], ["N", 0.5, 0.5, 0.1742], ["N", 0.6667, 0.8333, 0.1742], ["N", 0.5, 0.0, 0.1742], ["N", 0.6667, 0.3333, 0.1742], ["N", 0.8333, 0.6667, 0.1742], ["N", 0.8333, 0.1667, 0.1742], ["Ga", 0.0, 0.5, 0.2146], ["Ga", 0.1667, 0.8333, 0.2146], ["Ga", 0.0, 0.0, 0.2146], ["Ga", 0.1667, 0.3333, 0.2146], ["Ga", 0.3333, 0.6667, 0.2146], ["Ga", 0.3333, 0.1667, 0.2146], ["Ga", 0.5, 0.5, 0.2146], ["Ga", 0.6667, 0.8333, 0.2146], ["Ga", 0.5, 0.0, 0.2146], ["Ga", 0.6667, 0.3333, 0.2146], ["Ga", 0.8333, 0.6667, 0.2146], ["Ga", 0.8333, 0.1667, 0.2146], ["N", 0.1667, 0.6667, 0.2278], ["N", 0.3333, 1.0, 0.2278], ["N", 0.1667, 0.1667, 0.2278], ["N", 0.3333, 0.5, 0.2278], ["N", 0.5, 0.8333, 0.2278], ["N", 0.5, 0.3333, 0.2278], ["N", 0.6667, 0.6667, 0.2278], ["N", 0.8333, 1.0, 0.2278], ["N", 0.6667, 0.1667, 0.2278], ["N", 0.8333, 0.5, 0.2278], ["N", 0.0, 0.8333, 0.2278], ["N", 1.0, 0.3333, 0.2278], ["H", 0.3333, 1.0, 0.2489], ["H", 0.1667, 0.1667, 0.2489], ["H", 0.3333, 0.5, 0.2489], ["H", 0.5, 0.8333, 0.2489], ["H", 0.6667, 0.6667, 0.2489], ["H", 0.6667, 0.1667, 0.2489], ["H", 0.8333, 0.5, 0.2489], ["H", 0.0, 0.8333, 0.2489], ["H", 1.0, 0.3333, 0.2489], ["La", 0.1283, 0.8474, 0.9159], ["La", 0.9992, 0.0831, 0.8808], ["O", 0.4182, 0.15, 0.8436], ["O", 0.4937, 0.3728, 0.6397], ["O", 0.4089, 0.1292, 0.9007], ["O", 0.4668, 0.9452, 0.6156], ["O", 0.5869, 0.4297, 0.8306], ["O", 0.4367, 0.8446, 0.7543], ["O", 0.517, 0.9453, 0.8532], ["O", 0.3612, 0.3027, 0.8743], ["Si", 0.878, 0.1266, 0.8016], ["Si", 0.6413, 0.9609, 0.8725], ["O", 0.2656, 0.7817, 0.7111], ["O", 0.9437, 0.2154, 0.9132], ["O", 0.8516, 0.284, 0.7355], ["O", 0.2198, 0.3889, 0.6174], ["O", 0.8516, 0.5255, 0.8268], ["O", 0.2159, 0.8506, 0.9599], ["O", 0.9724, 0.507, 0.6207], ["Si", 0.3236, 0.4305, 0.8757], ["O", 0.8424, 0.9248, 0.6525], ["La", 0.2257, 0.2249, 0.7649], ["O", 0.7336, 0.8983, 0.857], ["O", 0.2274, 0.6993, 0.9092], ["O", 0.6382, 0.7633, 0.7536], ["O", 0.6819, 0.3719, 0.7285], ["Si", 0.8006, 0.3534, 0.7116], ["O", 0.9418, 0.1546, 0.7689], ["O", 0.3623, 0.4829, 0.9078], ["Si", 0.7378, 0.6869, 0.7533], ["Si", 0.3358, 0.1402, 0.8729], ["O", 0.1946, 0.8026, 0.6196], ["O", 0.4979, 0.572, 0.61], ["O", 0.4436, 0.3675, 0.7419], ["O", 0.6372, 0.7857, 0.961], ["O", 0.2891, 0.612, 0.9616], ["La", 0.0663, 0.0344, 0.6886], ["O", 0.3528, 0.2958, 0.8063], ["O", 0.2831, 0.1507, 0.6684], ["Si", 0.6824, 0.1962, 0.9513], ["O", 0.8183, 0.6916, 0.9648], ["O", 0.5307, 0.4198, 0.6906], ["O", 0.9649, 0.1348, 0.7152], ["O", 0.6691, 0.0268, 0.6571], ["Si", 0.4076, 0.8446, 0.6931], ["O", 0.4012, 0.5395, 0.8514], ["O", 0.5591, 0.0382, 0.9613], ["Si", 0.155, 0.1668, 0.9512], ["O", 0.6896, 0.6083, 0.7235], ["O", 0.259, 0.6375, 0.8059], ["O", 0.4028, 0.5329, 0.6593], ["Si", 0.5316, 0.4954, 0.6626], ["O", 0.9072, 0.7921, 0.7533], ["O", 0.485, 0.0119, 0.6923], ["O", 0.7051, 0.0133, 0.7375], ["O", 0.1214, 0.0033, 0.7821], ["Si", 0.0772, 0.8992, 0.7568], ["La", 0.4613, 0.3353, 0.9244], ["La", 0.4943, 0.9708, 0.8099], ["O", 0.3111, 0.1976, 0.9632], ["O", 0.6011, 0.8993, 0.9027], ["La", 0.0301, 0.6195, 0.6613], ["O", 0.8554, 0.7447, 0.6158], ["O", 0.0328, 0.0183, 0.9626], ["O", 0.9185, 0.3973, 0.8838], ["Si", 0.6716, 0.6625, 0.952], ["O", 0.9229, 0.4932, 0.6981], ["O", 0.1745, 0.022, 0.8714], ["Si", 0.7402, 0.5642, 0.8395], ["O", 0.5137, 0.7996, 0.7071], ["O", 0.7646, 0.1278, 0.8731], ["O", 0.8619, 0.1277, 0.6179], ["O", 0.1742, 0.1712, 0.9186], ["O", 0.3231, 0.1345, 0.6161], ["O", 0.1301, 0.9928, 0.7285], ["Si", 0.8274, 0.7674, 0.6478], ["La", 0.1396, 0.4623, 0.9222], ["O", 0.6758, 0.6312, 0.9193], ["Si", 0.5778, 0.4399, 0.7231], ["La", 0.7671, 0.3939, 0.7839], ["Si", 0.8317, 0.2446, 0.8976], ["O", 0.956, 0.7838, 0.6665], ["O", 0.1424, 0.3007, 0.9627], ["Si", 0.6039, 0.1161, 0.6707], ["O", 0.8536, 0.9697, 0.8087], ["O", 0.5432, 0.2171, 0.7975], ["La", 0.0378, 0.4502, 0.842], ["O", 0.7281, 0.2453, 0.6862], ["O", 0.6302, 0.3035, 0.9623], ["Si", 0.2654, 0.7635, 0.7449], ["O", 0.6793, 0.6375, 0.6576], ["O", 0.9075, 0.8502, 0.8963], ["O", 0.2318, 0.426, 0.7789], ["O", 0.5818, 0.8068, 0.8106], ["Si", 0.8187, 0.6817, 0.8999], ["O", 0.9835, 0.2321, 0.8244], ["O", 0.6574, 0.8607, 0.6157], ["Si", 0.756, 0.989, 0.6354], ["Si", 0.3403, 0.8118, 0.629], ["Si", 0.1663, 0.5279, 0.7818], ["Si", 0.7267, 0.8432, 0.8255], ["Si", 0.4002, 0.2023, 0.6451], ["O", 0.3278, 0.6609, 0.6172], ["Si", 0.5785, 0.8539, 0.7387], ["O", 0.5385, 0.5142, 0.9633], ["O", 0.1737, 0.822, 0.7589], ["O", 0.7469, 0.5871, 0.8723], ["Si", 0.3586, 0.5285, 0.6273], ["O", 0.7378, 0.7012, 0.8262], ["O", 0.927, 0.6426, 0.9134], ["La", 0.4297, 0.8112, 0.934], ["O", 0.1554, 0.3687, 0.8736], ["O", 0.0022, 0.4525, 0.7896], ["O", 0.6901, 0.5675, 0.7762], ["O", 0.5263, 0.1654, 0.6493], ["La", 0.4476, 0.5554, 0.8066], ["O", 0.7336, 0.1308, 0.7991], ["O", 0.341, 0.7856, 0.662], ["O", 0.194, 0.6007, 0.7508], ["Si", 0.4709, 0.2708, 0.8197], ["O", 0.7042, 0.2224, 0.9184], ["O", 0.8302, 0.2359, 0.9656], ["Si", 0.8684, 0.1436, 0.7389]]}, "definitions": "The barrier for holes is the channel's valence edge less the insulator's, and that for electrons is the insulator's conduction edge less the channel's. By our own rule, the glass's valence edge passes over one filled level for every 20 anions, which in oxides usually puts it 0.2 to 0.7 eV under the highest, and with nitrogen can put it further. Its conduction edge passes over up to as many empty levels that are spread over fewer than ten atoms.", "run_times": ["r²SCAN and HSE06 on the channel's crystal (4 atoms): 11 s on 16 vCPUs (Intel Xeon).", "melt, quench and vibrations of the glass with PET-MAD, 6 runs (114 atoms): 1,766 to 1,977 s each on 4 vCPUs (AMD EPYC).", "r²SCAN relaxation of the glass in the DFT code, 6 runs (114 atoms): 134 to 541 s each on 16 vCPUs (AMD EPYC, Intel Xeon).", "levels of the glass in the DFT code, once with HSE06 and twice with dielectric-dependent PBE0, 6 runs (114 atoms): 305 to 503 s each on 16 vCPUs (AMD EPYC, Intel Xeon).", "melt and quench of the insulator on the channel with PET-MAD, 10 runs (291 atoms): 707 to 1,749 s each on 16 vCPUs (AMD EPYC, Intel Xeon).", "r²SCAN relaxation of the stack in the DFT code, 10 runs (381 atoms): 440 to 831 s each on 16 vCPUs (AMD EPYC, Intel Xeon)."]}